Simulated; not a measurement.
{"formula": "YTa3O9", "space_group": "P2_1/m", "property": "Seebeck coefficient against doping and temperature", "of": {"carriers": "electrons"}, "method": {"name": "Boltzmann equation at a constant relaxation time, on HSE06's bands with spin–orbit coupling, as our own script fitted them to its levels and r²SCAN's", "program": "The DFT code and BoltzTraP2 26.3.1", "known_error": "In our only tests with gaps over 1 eV in r²SCAN, on three oxides and TiCoSb, whose gaps reach 2.2 eV, it fell short of all 14 measured coefficients, typically by a third. Our checks add no k-points between the lines that a note describes, so a value can occasionally be off by several times what they show, above all where many bands cross near an edge, as in a supercell."}, "notes": ["Each mass is that of one parabolic band with as many electrons and the same conductivity or Seebeck coefficient.", "The values without an axis are for grains of all orientations side by side. In so low a symmetry the axes are the conductivity's principal ones, which are found anew at each doping and temperature.", "While one sign of carrier conducts, the coefficient depends on how the relaxation time changes with energy, and not on its length. The second set of values has scattering in proportion to the density of states, which in doped crystals missed measurements by more, nearly always falling short, and sometimes had the wrong sign.", "The highest power factor is sought among the dopings of 10¹⁷ to 10²¹ per cm³ that give the coefficient the carriers' own sign, and leave the Fermi level within 0.5 eV of the gap.", "Doping only moves the Fermi level in the static crystal's bands, which is crude at 10²¹ per cm³. Phonon drag and polarons are left out, and whether the crystal can be so doped or so heated isn't calculated.", "The remaining notes are on the crystal's structure and ground state.", "In a wide-gap oxide of Ti, V, Nb, Ta, Mo or W, the gap in r²SCAN is typically 0 to 15% below the measured edge of absorption, by our tests."], "caution": "The crystal's structure or ground state is in some doubt; see the notes after the results.", "values": {"net_doping_per_cm3": [1e+18, 1e+19, 1e+20, 1e+21], "seebeck_coefficient_microvolt_per_K": {"300 K": [-554, -359, -189, -63], "600 K": [-673, -476, -283, -116], "900 K": [-729, -531, -334, -151]}, "seebeck_coefficient_with_scattering_by_density_of_states_microvolt_per_K": {"300 K": [-456, -260, -92, -39], "600 K": [-578, -381, -194, -68], "900 K": [-650, -452, -259, -98]}, "seebeck_coefficient_by_axis_microvolt_per_K": {"best conducting": {"300 K": [-570, -376, -207, -78], "600 K": [-696, -498, -305, -131], "900 K": [-747, -549, -352, -163]}, "second": {"300 K": [-535, -340, -165, -15], "600 K": [-629, -431, -236, -58], "900 K": [-677, -478, -281, -96]}, "third": {"300 K": [-524, -329, -154, -21], "600 K": [-623, -425, -232, -64], "900 K": [-679, -481, -285, -109]}}, "conductivity_over_relaxation_time_1e18_per_ohm_m_s": {"300 K": [0.025, 0.25, 2.3, 16], "600 K": [0.019, 0.19, 1.8, 15], "900 K": [0.015, 0.15, 1.5, 13]}, "conductivity_over_relaxation_time_by_axis_1e18_per_ohm_m_s": {"best conducting": {"300 K": [0.042, 0.42, 4.1, 37], "600 K": [0.038, 0.38, 3.8, 35], "900 K": [0.034, 0.34, 3.4, 31]}, "second": {"300 K": [0.022, 0.22, 1.9, 8.3], "600 K": [0.013, 0.13, 1.2, 6.5], "900 K": [0.0084, 0.084, 0.8, 5.2]}, "third": {"300 K": [0.01, 0.1, 0.87, 3.4], "600 K": [0.0058, 0.057, 0.52, 2.7], "900 K": [0.0037, 0.037, 0.35, 2.3]}}, "fermi_level_above_the_conduction_band_bottom_eV": {"300 K": [-0.09, -0.03, 0.04, 0.16], "600 K": [-0.26, -0.15, -0.02, 0.14], "900 K": [-0.46, -0.28, -0.1, 0.11]}, "conductivity_mass_in_electron_masses": {"300 K": [1.1, 1.1, 1.2, 1.7], "600 K": [1.5, 1.5, 1.5, 1.9], "900 K": [1.8, 1.8, 1.9, 2.2]}, "seebeck_mass_in_electron_masses": {"300 K": [1.6, 1.6, 1.9, 2.1], "600 K": [2.0, 2.0, 2.1, 2.2], "900 K": [2.1, 2.1, 2.1, 2.1]}, "highest_power_factor_over_relaxation_time_1e10_W_per_m_K2_s": {"300 K": 9.7, "600 K": 21, "900 K": 30}, "doping_at_that_power_factor_per_cm3": {"300 K": 3e+20, "600 K": 5e+20, "900 K": 8e+20}, "seebeck_coefficient_at_that_power_factor_microvolt_per_K": {"300 K": -126, "600 K": -159, "900 K": -171}, "gap_of_these_bands_eV": 4.89}, "structure": {"cell": {"a": 5.261, "b": 7.449, "c": 8.221, "beta": 92.45}, "sites": [["Y", "2e", 0.034, 0.25, 0.4351], ["Ta", "2a", 0, 0, 0], ["Ta", "4f", 0.4724, 0.0076, 0.6978], ["O", "2e", 0.0994, 0.25, 0.979], ["O", "2e", 0.3357, 0.25, 0.6546], ["O", "2e", 0.4232, 0.25, 0.3126], ["O", "4f", 0.148, 0.5641, 0.7844], ["O", "4f", 0.2589, 0.5428, 0.467], ["O", "4f", 0.3254, 0.556, 0.1196]], "relaxed_in": "r²SCAN", "starting_structure": "a calculated one from the Materials Project"}, "ground_state": {"method": "r²SCAN", "program": "dft", "energy_above_hull_meV_per_atom": 1, "magnetic_order": "none"}, "notes_on_the_results": {"notes": ["The bands are r²SCAN's, corrected by a fit to HSE06's own levels at 38 k-points. Near the edges the fit misses a point that is left out of it by about 4 meV, on average.", "The bands have a gap of 4.89 eV, against a gap of 3.86 eV in r²SCAN with spin–orbit coupling.", "Within 0.3 eV of their bottom, the conduction bands have minima at the zone-boundary point k = (0, 0, 0.5) (one valley), at the zone-boundary point k = (0.5, 0, 0) (one valley, 0.05 eV higher), at a point near k = (0.03, 0, 0.25) (2 valleys, 0.26 eV higher) and at the zone-boundary point k = (0.5, 0, 0) (one valley, 0.29 eV higher). Here k is in the reciprocal axes of the conventional cell. Valleys with a barrier of under 15 meV between them count as one. Where two bands cross, the interpolation can make the crossing look like a valley.", "The sums count the calculated bands' states within 1.2 eV of the band edges, with BoltzTraP2's limit on the Fermi function's argument (fd._FD_XMAX) set to 60. For the second set, our script finds the mean squared velocity at each energy in bins of 0.005 meV, on up to eight randomly shifted k-meshes.", "BoltzTraP2 interpolated the bands from 800 k-points that symmetry leaves distinct, and misses further points near the edges by about 2 meV. The crystal's lattice planes lie up to 8.2 Å apart, so each k-point near a band edge was put on a line of 12 across the zone, at right angles to those planes. As a check, the sums were repeated with lines of half as many, and with a Fourier series that is smoother from one line to the next, each time with other random shifts. That changes the given tables of Seebeck coefficients and conductivities by 1% or less, with a coefficient's size taken as at least 86 μV/K and at most 500.", "The remaining notes are on the crystal's structure and ground state.", "Learned potentials relaxed some other structures of this formula and put them higher, and DFT didn't calculate them, so one may still be lower."]}, "run_times": {"this_property": ["r²SCAN+SOC single point with band energies, 16 runs (26 atoms, 36 k-points): from 26 s (bands at 8 k-points) to 5.3 min (bands at 65 k-points) on 16 vCPUs, summing to 28 min.", "Gaussian-process model of a hybrid's correction to the bands, 3 runs: 2 to 4 s each on 4 vCPUs (AMD EPYC), summing to 9 s.", "HSE06+SOC single point with band energies, 5 runs (26 atoms, 18 k-points, bands at 6 k-points, light settings): 1.8 to 2.3 min each on 32 vCPUs (AMD EPYC), summing to 10 min.", "BoltzTraP2, band interpolation and Boltzmann transport, 3 runs (26 atoms, 22 bands): from 15 s to 18 s (both of those: 800 irreducible k-points) on 4 vCPUs (AMD EPYC), summing to 49 s.", "BoltzTraP2, band interpolation and search for valleys (26 atoms, 22 bands, 285 irreducible k-points): 3 s on 4 vCPUs (AMD EPYC).", "Together these used 13 vCPU-hours."]}}